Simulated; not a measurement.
{"formula": "ScMgPdAl", "space_group": "F-43m", "property": "orbital make-up of the electronic states", "method": {"name": "r²SCAN, with Löwdin's projections of the states", "program": "our DFT code", "known_error": "In our tests on 61 crystals, our DFT code and VASP agreed within 0.05 eV on a centre and 1 point on a share nine times in ten, but another choice of orbitals often changes a share by 10 to 60% of itself, and typically moves a centre by 0.1 eV, or by 0.3 for an early metal's d and 0.7 for a metal's p."}, "notes": ["Our DFT code projects the states on free atoms' orbitals, made orthogonal by Löwdin's method, and our own script averages over energy, so counts and shares are approximate.", "A shell's centre is the mean energy of the middle 80% of its filled states, over all its element's atoms, and its marks are the means around their 10% and 90% points. Its count includes its share of the bonds, so a formally empty shell has one too.", "Energies are from the Fermi level, and states are counted down to −12 eV, or −17 for Sc 3d and Al 3p. A shell may have gaps between its marks, so its centre is a mean and needn't be a level. Weight in a distant band can pull a mark far out, and the centre too.", "Densities of states are of both spins, and are converged to about 5%, except beside narrow peaks and in dips. Those at the Fermi level are averaged over about 0.1 eV, so beside a steep edge they take in its tail.", "The rest of the states lies in shells that aren't named, such as most elements' outer s, or in no orbital, as between the atoms. Most metals' empty p shells aren't projected on, so their neighbours' counts and shares take in part of that weight.", "The d shell of Sc is wide enough to take in part of the neighbours' states, so its weight in the filled states and at the Fermi level can be too high."], "values": {"filled_shells": {"Sc 3d": {"electrons_per_atom": 2.1, "centre_eV": -1.79, "lower_mark_eV": -4.8, "upper_mark_eV": -0.2}, "Pd 4d": {"electrons_per_atom": 9.3, "centre_eV": -3.59, "lower_mark_eV": -4.5, "upper_mark_eV": -2.4}, "Al 3p": {"electrons_per_atom": 3.0, "centre_eV": -2.55, "lower_mark_eV": -5.0, "upper_mark_eV": -0.6}}, "states_at_the_fermi_level_per_eV_per_atom": 0.23, "mean_states_per_eV_per_atom_in_ranges_from_the_fermi_level": {"−1.5 to 0 eV": 0.54, "−0.3 to 0 eV": 0.37, "0 to 0.3 eV": 0.13, "0 to 1.5 eV": 0.3}, "shares_at_the_fermi_level_percent": {"Sc 3d": 59, "Al 3p": 15, "Pd 4d": 10, "the rest": 16}, "states_at_the_fermi_level_per_eV_per_atom_of_its_element": {"Sc 3d": 0.53, "Pd 4d": 0.089, "Al 3p": 0.13}}, "structure": {"cell": {"a": 6.481}, "sites": [["Sc", "4a", 0, 0, 0], ["Mg", "4c", 0.25, 0.25, 0.25], ["Pd", "4d", 0.75, 0.75, 0.75], ["Al", "4b", 0.5, 0.5, 0.5]], "relaxed_in": "r²SCAN", "starting_structure": "a calculated one from the Open Quantum Materials Database"}, "ground_state": {"method": "r²SCAN", "program": "our DFT code", "energy_above_hull_meV_per_atom": 97, "magnetic_order": "none"}, "notes_on_the_results": {"notes": ["Within 1.5 eV of the Fermi level the density of states, per eV and atom and averaged over about 0.1 eV, is highest (0.61) at +1.30 eV. Within 1.5 eV of the Fermi level it is lowest (0.12) at +0.20 eV."]}, "run_times": {"this_property": ["Our DFT code, r²SCAN single point with density of states (4 atoms, 10×10×10 k-mesh, 18×18×18 k-mesh for the density of states): 18 s on 4 vCPUs (Intel Xeon)."]}}